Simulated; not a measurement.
{"formula": "Fe3Ga", "space_group": "Pm-3m", "property": "lattice thermal conductivity", "of": {"temperature_K": 300}, "method": {"name": "the phonons' Boltzmann equation with three-phonon, four-phonon and isotope scattering but none by electrons or spins, and wave-like tunnelling between branches, on forces from r²SCAN", "program": "The DFT code, phono3py 4.13 and FourPhonon 1.3, with our own scripts for the force constants", "known_error": "In our test on six metals, against the lattice's part in published calculations that have the electrons' scattering, three came within 15% and three were about 2 to 4 times too high, and four carbides and nitrides that we checked for their high values were 4 to 9 times too high."}, "notes": ["The conductivity is a mean over directions, for the perfect lattice as it is at 0 K, whether or not that survives to this temperature.", "The force constants were fitted to the forces in 72 randomly displaced supercells, without the long-range forces of Born charges, which need a gap.", "The forces are those of its ferromagnetic order at 0 K. Heat that the spins carry is left out, and so is their scattering of phonons.", "In r²SCAN the crystal has no gap, or one of under 0.1 eV. Heat that electrons carry, which is most of a good metal's, is left out, and so is their scattering of phonons. In our test, InAs, InSb and black phosphorus, whose calculated gaps are under 0.1 eV, came within 13% of their measured conductivities. Cu, TiC and θ-TaN came within 15% of the lattice's part in published calculations that have that scattering, but W was 4 times as high. Al was about 2 to 3.5 times as high as published even without it.", "The strongest bonds set the cubic forces' share, which says little of a loosely held atom.", "The carriers' medians are weighted by the heat that each mode carries, and that of the free path needn't be the product of the other two. These medians follow whichever modes still carry the heat, so more scattering can raise them.", "Branches are counted from the lowest at each wavevector.", "The phonons' mesh has 3,375 wavevectors, and a listed mode's share of the heat is that of all its equivalent wavevectors together. The modes nearest Γ also stand for the longer waves that the mesh misses, so their shares, and those of the lowest frequencies, depend on the mesh.", "Tunnelling between branches is in the conductivity, and is left out of the shares of the heat and of the medians. Tunnelling isn't calculated again for any figure in grains, with one isotope or without four-phonon scattering.", "The grains' walls are taken to scatter every phonon.", "The heat capacity and the diffusivity too are the vibrations' alone.", "The supercells' electrons are smeared by 0.2 eV, which weakens any anomaly that comes from the Fermi surface.", "Wavevectors q are in the reciprocal axes of the conventional cell.", "The remaining notes are on the crystal's structure and ground state.", "r²SCAN can give a metal moments that are too large, or that the real one lacks, and can choose the wrong order."], "caution": "The crystal's structure or ground state is in some doubt; see the notes after the results.", "values": {"conductivity_W_per_m_K": 20, "isotopically_pure_conductivity_W_per_m_K": 21, "conductivity_in_100_nm_grains_W_per_m_K": 17, "lattice_thermal_diffusivity_mm2_per_s": 6.4, "isochoric_heat_capacity_MJ_per_m3_K": 3.15, "heat_carriers": {"median_free_path_nm": 13, "median_speed_km_per_s": 2.8, "median_lifetime_ps": 4.3, "percent_of_heat_capacity_that_carries_half_the_heat": 12}, "frequency_below_which_heat_is_carried_cm-1": {"50%": 152, "90%": 231}, "percent_of_heat_by_frequency_cm-1": {"0 to 25": 2, "25 to 50": 5, "50 to 75": 7, "75 to 100": 9, "100 to 125": 11, "125 to 150": 14, "150 to 175": 16, "175 to 200": 13, "200 to 225": 11, "225 to 250": 7, "over 250": 5}, "percent_of_heat_by_branch": {"1": 18, "2": 17, "3": 24, "4": 5, "5": 6, "6": 6, "7 to 12": 23}, "modes_that_carry_the_most_heat": [{"branch": 3, "at": "q = (1/15, 1/15, 0)", "equivalent_wavevectors": 12, "frequency_cm-1": 53, "speed_km_per_s": 6.0, "lifetime_ps": 17, "percent_of_heat": 1.4}, {"branch": 3, "at": "q = (2/15, 1/15, 0)", "equivalent_wavevectors": 24, "frequency_cm-1": 78, "speed_km_per_s": 5.7, "lifetime_ps": 11, "percent_of_heat": 1.3}, {"branch": 3, "at": "q = (1/15, 0, 0)", "equivalent_wavevectors": 6, "frequency_cm-1": 30, "speed_km_per_s": 4.8, "lifetime_ps": 37, "percent_of_heat": 1.2}, {"branch": 3, "at": "q = (1/5, 2/15, 1/15)", "equivalent_wavevectors": 48, "frequency_cm-1": 133, "speed_km_per_s": 5.2, "lifetime_ps": 6.1, "percent_of_heat": 1.2}, {"branch": 3, "at": "q = (4/15, 2/15, 1/15)", "equivalent_wavevectors": 48, "frequency_cm-1": 154, "speed_km_per_s": 4.7, "lifetime_ps": 5.9, "percent_of_heat": 1.0}, {"branch": 2, "at": "q = (1/15, 0, 0)", "equivalent_wavevectors": 6, "frequency_cm-1": 24, "speed_km_per_s": 4.0, "lifetime_ps": 43, "percent_of_heat": 0.9}, {"branch": 1, "at": "q = (1/15, 0, 0)", "equivalent_wavevectors": 6, "frequency_cm-1": 24, "speed_km_per_s": 4.0, "lifetime_ps": 43, "percent_of_heat": 0.9}, {"branch": 2, "at": "q = (1/15, 1/15, 0)", "equivalent_wavevectors": 12, "frequency_cm-1": 34, "speed_km_per_s": 4.0, "lifetime_ps": 23, "percent_of_heat": 0.9}], "heat_capacity_weighted_anharmonic_linewidth_percent_of_frequency": 0.87, "cubic_forces_at_classical_thermal_displacements_percent_of_harmonic": 13, "four_phonon_percent_of_heat_carrying_phonons_scattering": 8, "tunnelling_percent_of_conductivity": 2}, "structure": {"cell": {"a": 3.642}, "sites": [["Fe", "3c", 0, 0.5, 0.5], ["Ga", "1a", 0, 0, 0]], "relaxed_in": "r²SCAN", "starting_structure": "a measured one from the Crystallography Open Database"}, "ground_state": {"method": "r²SCAN", "program": "dft", "energy_above_hull_meV_per_atom": 0, "magnetic_order": "ferromagnetic"}, "notes_on_the_results": {"notes": ["The conductivity would be 12% higher without four-phonon scattering, and 12% lower in the relaxation-time approximation.", "Our own correction for the longest sound waves, which phono3py's mesh samples poorly, gives 3% of the conductivity.", "A separate calculation of its harmonic spectrum, by frozen waves, found no imaginary mode at its own wavevectors.", "The remaining notes are on the crystal's structure and ground state.", "Only estimates put some other structures of this formula higher, so one may still be lower. They rest partly on a stored DFT result in the DFT code's r²SCAN, and partly on a structure that a learned potential relaxed, and DFT didn't."]}, "run_times": {"this_property": ["Drawing of randomly displaced supercells: 1 s on 4 vCPUs (AMD EPYC).", "r²SCAN single point, 76 runs (spin-polarised): from 25 s (16 atoms, 4×4×4 k-mesh) to 6.0 min (32 atoms, 150 k-points) on 16 vCPUs, summing to 2.1 h.", "phono3py and FourPhonon, phonon Boltzmann transport with three-phonon scattering and randomly sampled four-phonon processes, after a fit of force constants to given forces (4 atoms, 3,375 three-phonon q-points): 85 s on 16 vCPUs (AMD EPYC).", "Together these used 35 vCPU-hours."]}}